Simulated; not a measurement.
{"material": "amorphous SiO₂/largely crystalline HfO₂ with an oxide layer of 75% P and 25% Nb", "family": "dipole layers between amorphous silica and largely crystalline hafnia", "design": {"dopant": "Nb", "codopant": "P", "share": 75}, "added_cations_1e14_per_cm2": {"Nb": 1.81, "P": 5.44}, "method": "Learned potentials made this structure. NEP89 quenched the two films, and PET-MAD relaxed them, and then, with every mass set to 25 u, melted the middle of the stack at 5000 K, held it at 3200 K for 4.5 ps, cooled it to 1400 K in 9 ps and then to 100 K, and relaxed it. r²SCAN at 500 eV (PAW, Γ point, dipole correction) then relaxed it for up to 12 steps, towards 0.12 eV/Å. Atoms tagged 0 stayed where the potentials put them, and those tagged 2 moved as one body. The undoped stacks' and crystalline oxides' values were calculated beforehand in the DFT code, with the same PAW files. A threshold shift is the vacuum step of a blank, which is the same stack with a layer of HfO₂, less this stack's. Each film's order is measured by the strongest Bragg peak of its outermost 12 cations, which is 1 in a perfect crystal. With only that many atoms, even a glass has a sizeable peak by chance. They are mostly atoms that are held during the melt, so either film can be less ordered nearer the layer. A cell counts only if a chain of bonds to oxygen joins the silica to the hafnia. By our own rule, a bond is within 1.25 times the sum of two covalent radii, or 3.1 Å for Ag, Cd, Hg, Tl, Pb, Bi and Po. This test wasn't applied to the blank's cells, or to those of the check against measurements. In trials with P alone, no chain of bonds joined the silica to the hafnia in 3 of 16 cells. The shift of such a cell is that of two separate faces with the oxide between them, and not of a bonded gate stack.", "check_against_measurements": "This method missed its check: for six elements, differences between mean shifts were 0.32 V off, where 0.25 was allowed and predicting no change gives 0.44. That supports a large change's direction, and not its size. The other quantities are unchecked. No measured shift was compared for Nb. No measured shift was compared for P.", "limits": "There is no silicon channel, gate metal or fixed charge, and the layer was put at the interface by hand. The potentials have no explicit long-range electrostatics. PET-MAD's energies favour large dipoles more than r²SCAN's do, so it probably exaggerates differences between layers. The slab's free faces can set its gap. The melt's height is fixed by an assumed volume for each oxide, which the added thickness mostly repeats.", "zero_of_the_shifts": "The blank only adds HfO₂ to HfO₂, which should shift nothing, yet its vacuum step lies 0.26 ± 0.05 V from that of the stack with no layer, for an unknown cause. So the zero of these shifts is unsure by about that much, and those from the blank were mostly more negative than the measured ones.", "threshold_shift_of_all_cells_V": {"mean": -0.595, "standard_error": 0.086, "cells": 114, "mean_from_the_stack_with_no_layer": -0.318}, "r2SCAN": {"vacuum_step_hafnia_less_silica_eV": -0.104, "slab_gap_eV": 3.381, "highest_filled_state_shares": {"O": 0.95, "Si": 0.0, "Hf": 0.05, "P": 0.01, "Nb": 0.0}, "lowest_empty_state_shares": {"O": 0.32, "Si": 0.01, "Hf": 0.02, "P": 0.01, "Nb": 0.64}, "threshold_shift_V": -1.737, "largest_force_left_eV_per_angstrom": 0.845, "dopants": {"Nb": {"effective_coordination_number": 3.98, "oxygen_bond_angstrom": 1.867, "share_of_its_oxygens_on_Si": 0.25, "share_of_its_oxygens_on_Hf": 0.25}, "P": {"effective_coordination_number": 3.96, "oxygen_bond_angstrom": 1.539, "share_of_its_oxygens_on_Si": 0.17, "share_of_its_oxygens_on_Hf": 0.75}}, "strongest_Bragg_peak_of_the_outermost": {"Hf": 1.0, "Si": 0.47}, "fewest_bonds_to_cut_to_part_the_films": 6, "Si_O_Si_bridges": 43, "oxygens_on_one_Si": 9, "O_O_bonds": 0}, "structure_from_the_learned_potentials": {"cell_angstrom": [10.5, 10.5, 30.0], "elements": "O Si O Si O O Si Si O Si O Si O O O O Si O O O O Si Si O O O Si O O O O O Si O O O O Si O O O O Si O O Si Si Si O O O Si O O Si O O O O O O Si Si O O O O O Si Si Si Si O Hf O O Hf O O O Hf Hf O O O Hf O Hf O Hf O O Hf O O O O Hf O O O O O Hf Hf O O Hf Hf O O Hf Hf O Hf O O Hf O O O O O O O O Hf O Hf O Hf O O O O O O Hf O O O Hf Hf Hf O P P O O O O O O O O O O O O O P P O Nb O P O P O O Nb O", "tags": "0011100001111100010101111001100101010111011010111111001101100000000000111122222221121211112122221211111121212222222221211112222111221212111121111111111111111111111111111111", "positions_angstrom": [[10.264, 2.8, 5.311], [2.263, 7.018, 6.855], [4.025, 5.832, 13.122], [7.578, 0.197, 12.078], [3.984, 6.925, 10.802], [3.798, 2.827, 8.1], [10.419, 5.594, 7.351], [8.931, 3.667, 5.82], [3.517, 6.931, 5.852], [4.9, 6.828, 12.15], [4.154, 2.422, 10.714], [3.247, 3.175, 9.574], [7.998, 4.256, 11.508], [5.939, 8.319, 10.17], [2.628, 7.058, 8.436], [5.298, 7.05, 7.676], [6.586, 6.3, 8.268], [8.52, 9.495, 12.547], [7.691, 7.498, 8.333], [8.714, 6.552, 10.49], [1.378, 5.684, 6.672], [0.991, 2.023, 11.168], [4.934, 9.806, 13.189], [8.915, 2.521, 9.712], [0.288, 0.657, 10.613], [4.754, 1.205, 6.159], [3.985, 2.627, 6.496], [7.051, 0.205, 10.484], [2.105, 1.781, 12.3], [5.816, 10.239, 8.129], [1.142, 0.468, 5.941], [5.01, 8.251, 12.905], [9.658, 3.0, 8.381], [3.986, 0.065, 12.106], [2.437, 2.69, 5.947], [4.486, 2.317, 13.36], [10.167, 6.987, 8.127], [7.418, 5.661, 10.968], [5.265, 3.724, 15.822], [6.326, 0.097, 13.104], [7.506, 3.908, 5.033], [2.17, 7.58, 12.886], [6.253, 9.674, 9.57], [3.308, 9.922, 7.251], [10.369, 3.01, 11.762], [5.055, 7.336, 6.089], [0.406, 9.762, 9.83], [9.049, 7.484, 9.205], [6.475, 5.503, 9.663], [8.16, 1.7, 12.158], [9.489, 8.978, 9.657], [2.72, 6.375, 13.936], [1.452, 8.335, 6.347], [1.031, 9.946, 8.348], [2.834, 6.32, 9.88], [1.746, 2.684, 9.901], [5.306, 8.948, 5.865], [3.191, 4.778, 9.656], [6.418, 6.25, 12.087], [5.923, 6.235, 5.223], [10.247, 4.506, 8.533], [1.723, 9.815, 6.926], [6.281, 4.722, 5.795], [6.855, 5.044, 7.284], [4.933, 3.802, 5.867], [8.547, 2.899, 7.202], [9.44, 5.187, 6.13], [0.447, 2.175, 7.796], [0.943, 2.064, 6.226], [4.836, 10.209, 6.824], [3.711, 1.676, 12.107], [8.817, 2.889, 11.305], [7.776, 7.958, 20.693], [0.628, 9.62, 18.76], [0.643, 6.5, 24.903], [0.638, 8.942, 24.965], [9.392, 2.554, 24.542], [2.389, 6.549, 22.944], [4.138, 6.499, 24.902], [2.39, 1.302, 22.96], [2.389, 7.795, 24.534], [3.7, 7.028, 17.014], [0.426, 0.194, 17.024], [9.389, 9.274, 23.151], [7.25, 8.071, 17.87], [5.892, 2.554, 24.542], [9.88, 8.191, 17.654], [5.799, 1.233, 20.801], [5.975, 5.892, 19.303], [2.314, 7.034, 20.842], [5.886, 6.553, 22.944], [5.643, 6.753, 16.525], [0.642, 5.137, 23.426], [2.39, 4.02, 23.145], [7.64, 8.942, 24.966], [0.64, 3.699, 24.961], [7.596, 0.439, 21.399], [9.39, 7.798, 24.535], [2.498, 2.854, 15.481], [4.171, 0.172, 21.289], [0.721, 5.542, 21.352], [6.394, 10.01, 16.275], [4.455, 1.023, 16.635], [9.354, 1.368, 20.792], [4.14, 10.388, 23.443], [2.89, 5.135, 16.82], [9.392, 6.55, 22.948], [9.408, 6.845, 20.855], [7.641, 10.39, 23.445], [5.891, 4.024, 23.147], [7.641, 1.257, 24.919], [2.39, 2.552, 24.543], [0.64, 10.389, 23.443], [9.394, 4.02, 23.143], [7.643, 5.136, 23.424], [0.643, 1.255, 24.919], [4.138, 8.94, 24.963], [0.913, 4.409, 19.533], [4.141, 1.254, 24.918], [9.499, 5.389, 19.438], [6.234, 0.359, 19.074], [8.214, 2.79, 19.953], [4.143, 7.773, 20.715], [5.891, 9.278, 23.155], [7.644, 3.699, 24.957], [5.89, 1.306, 22.96], [5.889, 7.796, 24.534], [1.738, 7.982, 17.419], [7.627, 10.061, 18.037], [2.247, 5.957, 19.247], [4.14, 5.136, 23.426], [2.389, 9.275, 23.152], [0.583, 8.057, 20.331], [9.391, 1.301, 22.962], [0.633, 0.222, 21.36], [7.638, 6.502, 24.897], [5.573, 3.34, 19.826], [2.294, 1.332, 20.812], [0.61, 2.646, 20.542], [7.889, 7.447, 15.497], [4.139, 3.697, 24.959], [7.55, 4.624, 19.319], [9.14, 8.53, 14.227], [6.004, 7.017, 20.85], [9.447, 10.281, 15.03], [7.156, 6.937, 16.817], [0.397, 7.486, 16.749], [10.308, 2.164, 15.5], [10.249, 7.537, 12.537], [7.63, 5.41, 21.257], [1.278, 8.853, 10.921], [0.294, 5.971, 16.732], [2.191, 0.191, 19.234], [4.1, 2.589, 21.515], [0.719, 3.623, 17.728], [4.162, 5.095, 21.197], [0.28, 7.955, 15.285], [1.395, 6.435, 10.788], [2.954, 3.423, 19.62], [7.735, 5.631, 17.364], [4.205, 3.723, 20.478], [1.063, 7.585, 11.821], [4.382, 10.028, 14.728], [1.428, 4.308, 16.147], [9.334, 10.422, 19.311], [4.889, 10.094, 16.243], [3.216, 7.245, 15.19], [9.866, 0.884, 16.115], [1.635, 5.273, 14.34], [4.187, 9.056, 17.083], [4.286, 2.445, 15.274], [8.563, 0.99, 16.968]]}, "structure_after_r2SCAN": {"cell_angstrom": [10.5, 10.5, 30.0], "elements": "O Si O Si O O Si Si O Si O Si O O O O Si O O O O Si Si O O O Si O O O O O Si O O O O Si O O O O Si O O Si Si Si O O O Si O O Si O O O O O O Si Si O O O O O Si Si Si Si O Hf O O Hf O O O Hf Hf O O O Hf O Hf O Hf O O Hf O O O O Hf O O O O O Hf Hf O O Hf Hf O O Hf Hf O Hf O O Hf O O O O O O O O Hf O Hf O Hf O O O O O O Hf O O O Hf Hf Hf O P P O O O O O O O O O O O O O P P O Nb O P O P O O Nb O", "tags": "0011100001111100010101111001100101010111011010111111001101100000000000111122222221121211112122221211111121212222222221211112222111221212111121111111111111111111111111111111", "positions_angstrom": [[10.264, 2.8, 5.311], [2.263, 7.018, 6.855], [4.087, 5.955, 13.016], [7.792, 0.339, 11.906], [4.111, 7.038, 10.703], [3.798, 2.827, 8.1], [10.419, 5.594, 7.351], [8.931, 3.667, 5.82], [3.517, 6.931, 5.852], [5.005, 6.944, 12.076], [4.264, 2.472, 10.66], [3.317, 3.223, 9.577], [8.173, 4.401, 11.527], [6.13, 8.438, 10.272], [2.628, 7.058, 8.436], [5.298, 7.05, 7.676], [6.586, 6.3, 8.268], [8.948, 9.801, 12.228], [7.691, 7.498, 8.333], [8.78, 6.675, 10.502], [1.378, 5.684, 6.672], [1.11, 2.068, 11.187], [5.171, 9.888, 13.137], [8.973, 2.575, 9.748], [0.382, 0.73, 10.595], [4.754, 1.205, 6.159], [3.985, 2.627, 6.496], [7.192, 0.373, 10.343], [2.27, 1.823, 12.275], [5.816, 10.239, 8.129], [1.142, 0.468, 5.941], [5.08, 8.339, 12.864], [9.658, 3.0, 8.381], [4.234, 0.178, 12.069], [2.437, 2.69, 5.947], [4.72, 2.472, 13.257], [10.167, 6.987, 8.127], [7.514, 5.755, 10.974], [5.499, 4.152, 15.588], [6.644, -0.03, 12.96], [7.506, 3.908, 5.033], [2.337, 7.816, 12.766], [6.326, 9.777, 9.578], [3.308, 9.922, 7.251], [10.485, 3.047, 11.794], [5.055, 7.336, 6.089], [0.399, 9.832, 9.813], [9.06, 7.552, 9.177], [6.56, 5.527, 9.677], [8.166, 1.883, 12.149], [9.488, 9.064, 9.57], [2.853, 6.62, 13.838], [1.452, 8.335, 6.347], [1.031, 9.946, 8.348], [2.933, 6.355, 9.869], [1.81, 2.773, 9.911], [5.306, 8.948, 5.865], [3.326, 4.827, 9.647], [6.504, 6.332, 12.075], [5.923, 6.235, 5.223], [10.247, 4.506, 8.533], [1.723, 9.815, 6.926], [6.281, 4.722, 5.795], [6.855, 5.044, 7.284], [4.933, 3.802, 5.867], [8.547, 2.899, 7.202], [9.44, 5.187, 6.13], [0.447, 2.175, 7.796], [0.943, 2.064, 6.226], [4.836, 10.209, 6.824], [3.886, 1.765, 12.085], [8.937, 3.014, 11.326], [8.605, 9.083, 19.805], [1.443, 10.644, 18.33], [1.442, 7.596, 24.316], [1.437, 10.038, 24.378], [10.192, 3.65, 23.955], [3.188, 7.645, 22.358], [4.938, 7.595, 24.315], [3.189, 2.398, 22.374], [3.188, 8.891, 23.947], [4.126, 7.432, 16.821], [1.072, 0.887, 16.444], [10.189, 10.37, 22.565], [7.795, 8.58, 17.368], [6.691, 3.65, 23.956], [10.398, 9.074, 17.53], [6.669, 2.258, 20.205], [6.642, 6.839, 18.918], [3.164, 8.032, 20.307], [6.686, 7.649, 22.357], [6.058, 7.167, 16.145], [1.441, 6.233, 22.84], [3.189, 5.116, 22.558], [8.44, 10.038, 24.38], [1.44, 4.795, 24.374], [8.407, 1.397, 20.853], [10.189, 8.894, 23.948], [2.841, 3.033, 15.38], [4.965, 1.276, 20.706], [1.572, 6.564, 20.65], [6.949, 10.456, 16.002], [4.986, 1.351, 16.512], [10.14, 2.406, 20.228], [4.939, 11.484, 22.856], [2.924, 5.342, 16.668], [10.192, 7.646, 22.361], [10.205, 7.859, 20.226], [8.441, 11.486, 22.858], [6.691, 5.12, 22.561], [8.441, 2.353, 24.333], [3.19, 3.648, 23.956], [1.439, 11.485, 22.856], [10.193, 5.116, 22.556], [8.443, 6.232, 22.837], [1.443, 2.351, 24.332], [4.938, 10.036, 24.376], [1.63, 5.449, 18.739], [4.941, 2.35, 24.331], [10.145, 6.275, 19.03], [7.026, 1.03, 18.677], [8.674, 3.694, 19.601], [4.952, 8.83, 20.245], [6.691, 10.374, 22.568], [8.443, 4.795, 24.37], [6.69, 2.402, 22.374], [6.689, 8.892, 23.947], [2.262, 8.938, 17.073], [8.41, 10.506, 17.83], [3.242, 6.996, 18.613], [4.939, 6.232, 22.839], [3.188, 10.371, 22.565], [1.459, 9.065, 19.83], [10.19, 2.397, 22.375], [1.44, 1.283, 20.77], [8.438, 7.598, 24.311], [6.214, 4.358, 19.2], [3.073, 2.452, 20.236], [1.302, 3.712, 19.914], [8.226, 7.919, 15.014], [4.939, 4.793, 24.372], [8.194, 5.544, 18.893], [9.563, 8.997, 13.972], [6.814, 8.143, 20.278], [10.047, 10.882, 14.482], [7.559, 7.441, 16.377], [0.913, 8.29, 16.652], [10.711, 2.814, 15.104], [10.406, 7.651, 12.489], [8.398, 6.606, 20.743], [1.345, 8.899, 10.792], [0.959, 6.819, 16.89], [2.94, 1.339, 18.623], [4.881, 3.674, 21.025], [0.667, 4.266, 17.387], [4.821, 6.133, 20.632], [0.604, 8.499, 15.162], [1.52, 6.464, 10.807], [3.628, 4.412, 19.141], [8.225, 6.15, 16.881], [4.905, 4.749, 19.952], [1.206, 7.679, 11.748], [4.773, 10.241, 14.68], [1.579, 4.41, 15.79], [10.139, 11.415, 18.837], [5.455, 10.428, 16.124], [3.379, 7.482, 15.058], [10.38, 1.421, 15.627], [1.692, 5.57, 14.18], [4.831, 9.371, 17.02], [4.647, 2.735, 15.174], [9.112, 1.389, 16.496]]}, "notes_on_the_results": {"note": "This is one small cell. Its step scatters from cell to cell by 0.6 to 1.2 V, depending on the layer, so only the mean of many is a prediction. A state's shares are as the DFT code divides it among the atoms, and another division would give other shares. In 30 of the 114 cells in the mean, cutting 3 bonds or fewer would part the two films. The other 84 have a mean shift of −0.62 ± 0.10 V."}, "run_times": ["melt and quench of 2 cells with the learned potential PET-MAD, 64 runs (172 atoms): 2,128 to 6,033 s each on 4 vCPUs (AMD EPYC, Intel Xeon).", "r²SCAN relaxation, 127 runs (172 atoms): 105 to 955 s each on 16 vCPUs (AMD EPYC, Intel Xeon).", "HSE06 single point, 3 runs (172 atoms): 422 to 523 s each on 16 vCPUs (AMD EPYC, Intel Xeon)."]}